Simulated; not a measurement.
{"formula": "AmAtF", "space_group": "P4/nmm", "property": "refractive index and optical absorption", "method": {"name": "r²SCAN+rVV10 by independent particles, moved to HSE06's gap, without excitons, local fields, phonons or spin–orbit coupling", "program": "dft", "known_error": "In our test on PbTe, whose gap spin–orbit coupling nearly closes, this method falsely made it a solar cell of 28% efficiency."}, "notes": ["Spin–orbit coupling, which is left out, splits a partly filled f shell, and may change the gap and this spectrum markedly.", "The onsets share the error of HSE06's gap. We have no test on such magnets, and in our tests on four magnetic dioxides of actinides HSE06 missed the measured gap by 0.3 eV on average.", "The remaining notes are on the crystal's structure and ground state.", "Nearly all the compounds of Am and At from which the hull is built are copies of like elements' compounds, so a missing competing phase is likelier than usual.", "Spin–orbit coupling, left out unless a result names it, is strong in At. In our r²SCAN tests it raised four astatides' formation energies by 0.2 eV per At atom, lowered KAtF₄'s by as much, and narrowed the astatides' gaps by up to 0.9 eV.", "A partly filled 5f shell has several states in r²SCAN, and a calculation can end in one that is up to 0.1 eV per atom above the lowest, with another gap and another ranking of the magnetic orders. In our tests against measurement, r²SCAN bound trivalent americium too weakly, by about 0.8 eV for each Am atom, and tetravalent by 0.4. So it can make americium divalent where it really isn't.", "The ground state's moments on americium are the spins alone, without the orbital moments that spin–orbit coupling brings. In trivalent americium, the usual kind, the orbital moment cancels the spin, so americium may really have no moment.", "r²SCAN puts the filled 5f levels of americium too high and the empty ones too low, so the real gap may be much wider than r²SCAN's.", "The ground state's two gaps alone don't show whether spin–orbit coupling has inverted the bands.", "With spin–orbit coupling a gap in r²SCAN+rVV10 is usually too narrow, unless the bands are inverted, so it needn't be nearer the real one than the gap without.", "r²SCAN+rVV10 can choose the wrong magnetic order, or give one to a crystal that really has none."], "caution": "Some of these results are doubtful; see the notes after them.", "values": {"refractive_index_at_long_wavelengths": 2.22, "electronic_permittivity": 4.95, "refractive_index_at_589_nm": 2.39, "refractive_index_at_589_nm_by_polarisation": {"across c": 2.43, "along c": 2.3}, "birefringence_at_long_wavelengths": 0.109, "birefringence_at_589_nm": 0.134, "abbe_number": null, "onset_of_direct_absorption_at_1_per_μm_eV": 2.58, "onset_above_band_gap_eV": 0.61, "onset_of_direct_absorption_at_10_per_μm_eV": 2.97, "direct_absorption_at_589_nm_per_μm": 0.11, "efficiency_of_an_ideal_solar_cell_0.5_μm_thick_by_direct_absorption_percent": 11.1}, "structure": {"origin_choice": 2, "cell": {"a": 4.239, "c": 9.155}, "sites": [["Am", "2c", 0.25, 0.25, 0.1511], ["At", "2c", 0.25, 0.25, 0.6676], ["F", "2a", 0.75, 0.25, 0]], "relaxed_in": "r²SCAN+rVV10", "starting_structure": "a guess, made by putting other elements into another crystal's structure, with its cell estimated from like compounds, by learned potentials and a fit to DFT's volumes"}, "ground_state": {"method": "r²SCAN+rVV10", "program": "dft", "energy_above_hull_meV_per_atom": 0, "magnetic_order": "antiferromagnetic"}, "notes_on_the_results": {"notes": ["Spin–orbit coupling takes much of r²SCAN+rVV10's gap, so this spectrum, which lacks it, may be far from the real one.", "Every transition is moved up by 1.14 eV, which makes the least direct gap 2.02 eV, as in HSE06. The band gap in HSE06 is 1.97 eV, and without phonons nothing is absorbed between the two.", "The transition across r²SCAN+rVV10's least direct gap is weak: its Kane energy 2|p|²/m is 0.05 eV, as a mean over polarisations (0.07 across c and 0.00 along c). The first transition at that point whose mean Kane energy is 1 eV or more lies 2.56 eV higher.", "Direct absorption that is under 1 per μm, but can still matter in a thick piece, begins at the least direct gap of 2.02 eV.", "The polarisations' onsets lie close together: their spread, from where one reaches 1 per μm to where all do, is 0.03 eV.", "Up to 9 eV, the mean ε₂, smoothed by 0.1 eV, has peaks of 3.1 at 3.3 eV, 2.7 at 3.9 eV, 2.1 at 5.0 eV and 8.0 at 6.9 eV.", "Light of 589 nm lies above the direct gap, so the index there is the real part of a complex one, which we haven't tested and which can change fast with the wavelength. The mean index rises by 0.1994 from 656 to 486 nm, for an Abbe number of 7.0, which doesn't count, since the crystal absorbs at or near those wavelengths.", "Sunlight (AM1.5G) offers 15.3 mA/cm² above the band gap of 1.97 eV, of which a film 500 nm thick on a mirror, with no reflection at its front, absorbs 7.3 by direct transitions. With only the radiative loss of a perfect absorber with that gap, a film's efficiency would be 11.1%. That is as uncertain as the absorption near the edge.", "The shift exceeds the gap that it corrects, so the strength of the absorption near the edge is uncertain. Where that absorption is strong, the index is uncertain too, even at long wavelengths. In a magnet one shift for all transitions is crude, and those within an ion's own shell, which colour many such crystals, are missing. Local fields would lower the index and the absorption most for light polarised perpendicular to its layers. In our tests on four layered semiconductors, that index less the one within the layers was 0.2 to 0.6 too high, so a large birefringence may be half the real one, and a small one many times too small or of the wrong sign. With Am and At, spin–orbit coupling could lower the edge by anything from almost nothing to about 1.2 eV, and no value from this spectrum is corrected for that. If p, d or f levels of Am and At form a band edge, spin–orbit coupling mixes them, which can brighten a weak or forbidden transition, though not one that parity forbids. r²SCAN+rVV10 misplaces the f levels of Am, so the transitions from or to them are unreliable.", "The order of its spins splits polarisations that the given structure makes alike, so the spread of the onsets is unsure, and the birefringence may owe something to that order."]}, "run_times": {"this_property": ["HSE06 single point with band energies (12 atoms, 24 k-points, bands at 6 k-points, spin-polarised): 6.3 min on 16 vCPUs (Intel Xeon).", "PBEsol+U single point (12 atoms, 8 k-points, spin-polarised): 19 s on 4 vCPUs (Intel Xeon).", "HSE06 single point (12 atoms, 24 k-points, spin-polarised): 1.8 min on 16 vCPUs (Intel Xeon).", "r²SCAN+rVV10 single point with independent-particle optics, 2 runs (12 atoms, 128 k-points, spin-polarised): 46 s (1 k-point for the optics, 67 empty bands) and 10 min (107 empty bands, k·p interpolation between the k-points) on 16 vCPUs (Intel Xeon).", "Together these used 5.1 vCPU-hours."]}}